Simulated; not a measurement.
{"formula": "HfNiSn", "space_group": "F-43m", "property": "point defect", "of": {"defect": "Ge on Sn's site"}, "method": {"name": "HSE06 supercell at one k-point, with the atoms held where r²SCAN left them after a search in PBEsol, and corrected for its size", "program": "VASP 6.6.1, with our DFT code for the band gap and the permittivities, and pydefect 0.10.1 for the correction"}, "notes": ["An electron that might trap itself beside it wasn't sought. Only the nearest neighbours are listed, so longer bonds may be left out.", "The remaining notes are on the crystal's structure and ground state.", "In an intermetallic compound, boride, carbide or silicide of a transition metal, the gap in r²SCAN can be too wide as well as too narrow."], "caution": "The crystal's structure or ground state is in some doubt; see the notes after the results.", "structure": {"cell": {"a": 6.077}, "sites": [["Hf", "4a", 0, 0, 0], ["Ni", "4c", 0.25, 0.25, 0.25], ["Sn", "4b", 0.5, 0.5, 0.5]], "relaxed_in": "r²SCAN", "starting_structure": "a calculated one from the Materials Project"}, "values": {"host_band_gap_eV": 0.46, "stable_charges": [0], "transition_levels": []}, "ground_state": {"method": "r²SCAN", "program": "our DFT code", "energy_above_hull_meV_per_atom": 0, "magnetic_order": "none"}, "notes_on_the_results": {"notes": ["Charges from +2 to −2 were calculated, in a supercell of 48 atoms whose images lie 10.5 Å apart. There, at one mean-value k-point, away from Γ, VASP relaxed 15 defect structures with PBEsol, and then, with r²SCAN, the best at each charge that the defect held. A relaxation stops, often at its first step in the second functional, once it is predicted to gain under 4 meV more in the first or 8 meV in the second, and that gain is counted. One that runs out of steps may have up to 50 meV left. The size correction (after Kumagai and Oba) uses a static permittivity of 23.", "VASP then ran HSE06 on one of the defect's structures and on the perfect cell, with the atoms held. Those are the states that were stable in r²SCAN or might become so, and the hybrid hasn't tested any other charge. The valence-band top is the perfect cell's highest level, moved by r²SCAN's step from its k-point to the true top, and the gap of 0.5 eV is HSE06's by our DFT code. These values leave out spin–orbit coupling, which narrows the ground state's gap by 0.07 eV.", "The defect is neutral at every Fermi level, with no level found in the gap. No positive state was found to be stable in the gap. No negative state was found to be stable in the gap.", "Counting from the valence-band top, the study from r²SCAN's energies, in the same gap, has no level in the gap.", "At a charge of 0, it has 4 Ni at 2.57 Å and 6 Hf at 2.99 Å, where Sn had 4 Ni at 2.63 Å and 6 Hf at 3.04 Å.", "The remaining notes are on the crystal's structure and ground state.", "Learned potentials relaxed some other structures of this formula and put them higher, and DFT didn't calculate them, so one may still be lower."], "on_the_method": {"known_error": "This sort of defect wasn't checked systematically, but donors' levels deeper than 0.1 eV were 0.3 eV from measured ones on average, and anion vacancies' 0.5 eV."}}, "run_times": {"this_property": ["Our DFT code, r²SCAN single point (3 atoms, 6×6×6 k-mesh): 5 s on 4 vCPUs (AMD EPYC).", "Our DFT code, HSE06 single point with band energies (3 atoms, 7×7×7 k-mesh, bands at 2 k-points): 20 s on 16 vCPUs (AMD EPYC).", "Our DFT code, r²SCAN single point with band energies (3 atoms, 7×7×7 k-mesh, bands at 4 k-points): 5 s on 4 vCPUs (AMD EPYC).", "Our DFT code, r²SCAN DFPT Γ-point phonons, permittivity and Born charges with their ground state (3 atoms, 7×7×7 k-mesh, further k-points of its own for the field's response): 38 s on 4 vCPUs (Intel Xeon Platinum 8259CL).", "pydefect, finite-size charge corrections, 12 runs: 2 to 3 s each on 4 vCPUs (AMD EPYC), summing to 25 s.", "Its runs, timed or not, include those on the perfect crystal, and the semilocal search for the defect's structures."]}}